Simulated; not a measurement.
{"fragment": "cyclo[C(C(C)(CH2))CHCHC(CH2)CHCH]", "formula": "C10H8", "face": "Ru(0001)", "about": "Part of a network of reactions for the thermal atomic layer deposition of Ru on itself. The slab was cut from the crystal at rev-vdW-DF2's lattice (a = 2.711, c = 4.276 Å), and is 6.4 Å thick, with its lowest 50% of atoms held. In rev-vdW-DF2's tests of this slab with Cl, CO and an adatom, a finer k-mesh than the energies' moved an energy of adsorption by up to 0.01 eV (0.5%), a wider cell (where the site was the same) by 0.01 eV (0.6%), and more held layers by 0.07 eV (3.3%), where the percentages are of those energies' mean size.", "method": "Plane-wave PAW DFT. rev-vdW-DF2 made the structures and vibrations, from starts that learned potentials proposed, and r²SCAN+rVV10, optB88-vdW and RPBE are single points on those structures. optB88-vdW is close kin to rev-vdW-DF2, so their agreement shows little, and RPBE has no dispersion, so it binds large fragments too weakly. A star marks what is adsorbed. Each fragment is alone in its cell on a clean face, where a film that grows is crowded and rough. Energies are electronic, with no zero-point energy unless they say so. The slab is Ru100, with its lowest 50 atoms held, in a cell of 1.59 nm² by 22.5 Å, with a dipole correction. Its k-mesh is 2×2 shifted for structures and 3×3 shifted for energies, which are extrapolated from a Gaussian smearing of 0.2 eV. Each energy had a search for lower electronic states. rev-vdW-DF2's also tested for a magnet, and the other methods have spin only where it found one. Free molecules and solids were relaxed in rev-vdW-DF2 too, in cells and meshes of their own, and each method has one cutoff for them and the slab. Atoms count as bonded within 1.22 times the sum of their covalent radii plus 0.1 Å, and hollows of different stacking aren't told apart. Wavenumbers are with the slab held still, so by the reduced mass the stretch of a bond to one of its atoms is too low, by up to about half where that atom is much the lighter.", "search": "The learned potential PET-MAD relaxed 112 starts, which were made by docking it at random sites. It then tried 96 changes to the lowest. Another learned potential relaxed 144 more starts. DFT relaxed 3 of the proposed structures.", "known_errors": ["Against 9 binding energies of H, O and small molecules on Ru, Rh and Ir, derived from measurements, the mean absolute error was 0.33 eV (29% of the mean size) in rev-vdW-DF2, 0.49 (43%) in r²SCAN+rVV10, 0.33 (29%) in optB88-vdW and 0.29 (25%) in RPBE. In rev-vdW-DF2, all of them were too strong. RPBE's error is mostly that of NH₃ and two alkanes, which it binds too weakly or not at all. In rev-vdW-DF2, 7 differences between them of over 0.2 eV (0.61 on average) were 25% off, and 100% had the right sign. So rev-vdW-DF2 missed our pass mark (0.2 eV and 25%, with differences under 50% off and 85% right in sign). Trends between faces are barely tested. No measured case had a halogen, a precursor or a large ligand, or was on Mo or a compound.", "A random 75 early fragments were searched again, about three times as hard and from another seed. In rev-vdW-DF2 that found a state over 0.1 eV lower (3% of a mean formation energy) in 6 of them, by at most 0.8 eV. The larger ones among them had had about 50 to 65 starts on PET-MAD, where later ones have 112."], "first_starts_that_became_something_else_on_PET-MAD": {"[CH2][C]1[CH][CH][C]([C]2[C][CH2]2)[CH][CH]1*": 5, "cyclo[C(C(C)(CH2))CCHC(CH2)CHCH]* + H*": 4, "cyclo[C(CCC)CHCHC(CH2)CHCH]* + 2 H*": 1, "[CH2][C]1[CH][CH][C]2[C]([CH2])[C][C]2[CH]1* + H*": 1, "others": 5}, "formation_energy_eV": {"reaction": "10 CH4(g) → cyclo[C(C(C)(CH2))CHCHC(CH2)CHCH]* + 16 H2(g)", "rev-vdW-DF2": 7.74, "r²SCAN+rVV10": 8.77, "optB88-vdW": 7.99, "RPBE": 11.71, "range": "3.97 eV, 44% of their mean size (1.03 eV without RPBE)", "signs": "agree"}, "in_rev-vdW-DF2": {"bonded": "C to 3 Ru; C to 1 Ru (×9)", "bonds_to_the_slab_Å": {"C1–Ru(s)": [1.97, 2.03, 2.14], "C2–Ru(s)": [2.14], "C3–Ru(s)": [2.25], "C6–Ru(s)": [2.34], "C7–Ru(s)": [2.23], "C9–Ru(s)": [2.27], "C11–Ru(s)": [2.29], "C12–Ru(s)": [2.23], "C15–Ru(s)": [2.23], "C17–Ru(s)": [2.26]}, "own_bonds_Å": {"C1–C2": 1.47, "C2–C3": 1.48, "C2–C6": 1.45, "C6–C7": 1.46, "C7–C9": 1.42, "C9–C11": 1.46, "C11–C12": 1.43, "C11–C15": 1.46, "C6–C17": 1.46, "C15–C17": 1.43}, "bader_charge_e": -1.06, "bader_charges_e": {"C1": -0.51, "C2": -0.07, "C3": -0.16, "C6": -0.06, "C7": -0.1, "C9": -0.1, "C11": -0.07, "C12": -0.14, "C15": -0.1, "C17": -0.1}, "work_function_eV": {"clean": 5.29, "with_it": 4.56}, "d_band_centre_of_the_bonded_atoms_when_clean_eV": -1.46, "largest_move_of_a_slab_atom_Å": 0.15, "wavenumbers_cm-1": "94 112 177 241 296 314 326 338 369 391 407 441 468 514 522 568 579 604 645 650 699 706 756 782 798 833 864 891 918 939 956 963 1028 1062 1122 1177 1231 1246 1277 1296 1363 1377 1387 1400 1425 1466 2962 3008 3029 3041 3042 3053 3074 3085", "poses_and_their_eV_above_it_on_the_structures_mesh": [["C to 3 Ru; C to 1 Ru (×9)", 0.0], ["C to 3 Ru; C to 1 Ru (×9)", 0.06], ["C to 3 Ru; C to 1 Ru (×9)", 0.15]], "structure_Å": "C1 0.00 0.00 1.25; C2 0.26 1.22 2.01; C3 1.68 1.64 2.18; H4 2.30 0.85 2.62; H5 1.81 2.59 2.70; C6 -0.90 2.08 2.13; C7 -2.22 1.46 2.21; H8 -2.26 0.43 2.56; C9 -3.41 2.23 2.22; H10 -4.34 1.76 2.57; C11 -3.37 3.69 2.19; C12 -4.57 4.45 2.26; H13 -5.47 3.95 2.61; H14 -4.49 5.50 2.56; C15 -2.05 4.32 2.22; H16 -2.00 5.35 2.58; C17 -0.85 3.54 2.21; H18 0.08 4.01 2.54; Ru(s) -1.50 -0.72 0.09; Ru(s) 1.36 -0.75 0.04; Ru(s) -0.11 1.70 -0.03; Ru(s) 2.58 1.71 0.12; Ru(s) -2.88 1.65 0.09; Ru(s) -4.21 4.07 0.09; Ru(s) -1.41 4.10 0.10"}, "run_times": ["a search for a fragment's poses with the learned potential PET-MAD (118 atoms): 980 s on 16 vCPUs (AMD EPYC).", "relaxations with a learned potential, and not DFT (118 atoms): 22 s on one shared H100.", "rev-vdW-DF2 relaxation of a slab, 4 runs (100 to 118 atoms): 82 to 386 s each on 16 vCPUs (AMD EPYC).", "rev-vdW-DF2 single point on a slab, with a search for lower electronic states, 3 runs (100 to 118 atoms): 38 to 856 s each on 16 vCPUs (AMD EPYC).", "r²SCAN+rVV10 single point on a slab, with a search for lower electronic states, 2 runs (100 to 118 atoms): 295 to 422 s each on 16 vCPUs (AMD EPYC).", "optB88-vdW single point on a slab, with a search for lower electronic states, 2 runs (100 to 118 atoms): 97 to 141 s each on 16 vCPUs (AMD EPYC).", "RPBE single point on a slab, with a search for lower electronic states, 2 runs (100 to 118 atoms): 71 to 113 s each on 16 vCPUs (AMD EPYC).", "rev-vdW-DF2 force constants of an adsorbate by finite differences in the DFT code, 3 runs (118 atoms): 1,404 to 1,811 s each on 16 vCPUs (AMD EPYC)."]}